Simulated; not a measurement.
{"formula": "C10H5FO3", "space_group": "P-1", "property": "orbital make-up of the electronic states", "method": {"name": "r²SCAN+rVV10, with Löwdin's projections of the states", "program": "our DFT code", "known_error": "In our tests on 61 crystals, our DFT code and VASP agreed within 0.05 eV on a centre and 1 point on a share nine times in ten, but another choice of orbitals often changes a share by 10 to 60% of itself, and typically moves a centre by 0.1 eV, or by 0.3 for an early metal's d and 0.7 for a metal's p."}, "notes": ["Our DFT code projects the states on free atoms' orbitals, made orthogonal by Löwdin's method, and our own script averages over energy, so counts and shares are approximate.", "A shell's centre is the mean energy of the middle 80% of its filled states, over all its element's atoms, and its marks are the means around their 10% and 90% points. Its count includes its share of the bonds, so a formally empty shell has one too.", "What a shell has below the lowest energy that is counted, as in the 2s bands of N, O and F, is left out, so its count can be short.", "Energies are from the valence-band top, and states are counted down to −12 eV. A shell may have gaps between its marks, so its centre is a mean and needn't be a level. Weight in a distant band can pull a mark far out, and the centre too.", "The shares of the highest filled and the lowest empty state are means over any states that are degenerate with them. Those within 0.3 eV can differ, since a flatter band nearby can outweigh that state.", "The rest of the states lies in shells that aren't named, such as most elements' outer s, or in no orbital, as between the atoms.", "The remaining notes are on the crystal's structure and ground state.", "In a crystal of molecules, the gap in r²SCAN+rVV10 was typically 35 to 45% narrower than by G₀W₀ in our tests."], "values": {"filled_shells": {"C 2p": {"electrons_per_atom": 2.5, "centre_eV": -4.95, "lower_mark_eV": -9.3, "upper_mark_eV": -0.7}, "H 1s": {"electrons_per_atom": 0.7, "centre_eV": -5.72, "lower_mark_eV": -9.6, "upper_mark_eV": -2.3}, "O 2p": {"electrons_per_atom": 4.4, "centre_eV": -3.89, "lower_mark_eV": -7.9, "upper_mark_eV": -0.6}, "F 2p": {"electrons_per_atom": 5.3, "centre_eV": -5.67, "lower_mark_eV": -9.1, "upper_mark_eV": -2.9}}, "shares_within_0.3_eV_of_the_valence_band_top_percent": {"C 2p": 73, "O 2p": 21, "F 2p": 4, "H 1s": 1, "the rest": 1}, "shares_within_0.3_eV_of_the_conduction_band_bottom_percent": {"C 2p": 70, "O 2p": 27, "F 2p": 1, "the rest": 2}, "shares_of_the_highest_filled_state_percent": {"C 2p": 78, "O 2p": 18, "F 2p": 3, "the rest": 1}, "shares_of_the_lowest_empty_state_percent": {"C 2p": 69, "O 2p": 28, "F 2p": 1, "the rest": 2}}, "structure": {"cell": {"a": 5.577, "b": 8.312, "c": 8.821, "alpha": 112.1, "beta": 99.33, "gamma": 96.11}, "sites": [["C", "2i", 0.0277, 0.214, 0.475], ["C", "2i", 0.0414, 0.911, 0.6966], ["C", "2i", 0.0855, 0.5386, 0.3075], ["C", "2i", 0.0969, 0.9479, 0.2235], ["C", "2i", 0.1264, 0.4662, 0.8002], ["C", "2i", 0.1318, 0.666, 0.4702], ["C", "2i", 0.2392, 0.2251, 0.5919], ["C", "2i", 0.2493, 0.9071, 0.7989], ["C", "2i", 0.2896, 0.3502, 0.7548], ["C", "2i", 0.4068, 0.7816, 0.7405], ["H", "2i", 0.009, 0.865, 0.0903], ["H", "2i", 0.2095, 0.4462, 0.2687], ["H", "2i", 0.306, 1.0027, 0.928], ["H", "2i", 0.3637, 0.134, 0.554], ["H", "2i", 0.4528, 0.3588, 0.8447], ["O", "2i", 0.286, 0.9207, 0.2911], ["O", "2i", 0.3408, 0.6669, 0.5749], ["O", "2i", 0.4052, 0.2306, 0.1758], ["F", "2i", 0.1798, 0.5918, 0.9573]], "relaxed_in": "r²SCAN+rVV10", "starting_structure": "a measured one from the Crystallography Open Database"}, "ground_state": {"method": "r²SCAN+rVV10", "program": "our DFT code", "energy_above_hull_meV_per_atom": 298, "magnetic_order": "none"}, "notes_on_the_results": {"notes": ["The remaining notes are on the crystal's structure and ground state.", "Its volume ends 8% smaller than in the measured structure from which it began. The calculation leaves out thermal and zero-point expansion."]}, "run_times": {"this_property": ["Our DFT code, r²SCAN+rVV10 single point with density of states (38 atoms, 80 k-points, 560-point k-mesh for the density of states): 70 s on 16 vCPUs (AMD EPYC)."]}}